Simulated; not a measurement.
{"formula": "CaPdIn3", "space_group": "Pnma", "property": "orbital make-up of the electronic states", "method": {"name": "r²SCAN, with Löwdin's projections of the states", "program": "our DFT code", "known_error": "In our tests on 61 crystals, our DFT code and VASP agreed within 0.05 eV on a centre and 1 point on a share nine times in ten, but another choice of orbitals often changes a share by 10 to 60% of itself, and typically moves a centre by 0.1 eV, or by 0.3 for an early metal's d and 0.7 for a metal's p."}, "notes": ["Our DFT code projects the states on free atoms' orbitals, made orthogonal by Löwdin's method, and our own script averages over energy, so counts and shares are approximate.", "A shell's centre is the mean energy of the middle 80% of its filled states, over all its element's atoms, and its marks are the means around their 10% and 90% points. Its count includes its share of the bonds, so a formally empty shell has one too.", "Energies are from the Fermi level, and states are counted down to −12 eV, or −17 for In 5s and In 5p. A shell may have gaps between its marks, so its centre is a mean and needn't be a level. Weight in a distant band can pull a mark far out, and the centre too.", "Densities of states are of both spins, and are converged to about 5%, except beside narrow peaks and in dips. Those at the Fermi level are averaged over about 0.1 eV, so beside a steep edge they take in its tail.", "The rest of the states lies in shells that aren't named, such as most elements' outer s, or in no orbital, as between the atoms. Most metals' empty p shells aren't projected on, so their neighbours' counts and shares take in part of that weight.", "The empty d shell of Ca is projected on for the shares, and not for the counts.", "The d shell of Ca is wide enough to take in part of the neighbours' states, so its weight at the Fermi level can be too high.", "These states are calculated without spin–orbit coupling, which would split In 5p."], "structure": {"cell": {"a": 9.027, "b": 4.415, "c": 11.875}, "sites": [["Ca", "4c", 0.1948, 0.25, 0.0015], ["Pd", "4c", 0.1205, 0.25, 0.3597], ["In", "4c", 0.0564, 0.25, 0.5874], ["In", "4c", 0.3492, 0.25, 0.7115], ["In", "4c", 0.4076, 0.25, 0.3024]], "relaxed_in": "r²SCAN", "starting_structure": "a calculated one from the Alexandria database"}, "values": {"filled_shells": {"Pd 4d": {"electrons_per_atom": 9.4, "centre_eV": -3.42, "lower_mark_eV": -4.6, "upper_mark_eV": -2.1}, "In 5s": {"electrons_per_atom": 1.2, "centre_eV": -5.57, "lower_mark_eV": -8.4, "upper_mark_eV": -1.6}, "In 5p": {"electrons_per_atom": 2.2, "centre_eV": -2.84, "lower_mark_eV": -6.9, "upper_mark_eV": -0.5}}, "states_at_the_fermi_level_per_eV_per_atom": 0.33, "mean_states_per_eV_per_atom_in_ranges_from_the_fermi_level": {"−1.5 to 0 eV": 0.45, "−0.3 to 0 eV": 0.36, "0 to 0.3 eV": 0.37, "0 to 1.5 eV": 0.33}, "shares_at_the_fermi_level_percent": {"In 5p": 56, "Ca 3d": 19, "Pd 4d": 10, "In 5s": 9, "the rest": 6}, "states_at_the_fermi_level_per_eV_per_atom_of_its_element": {"Ca 3d": 0.31, "Pd 4d": 0.16, "In 5s": 0.051, "In 5p": 0.31}}, "ground_state": {"method": "r²SCAN", "program": "our DFT code", "energy_above_hull_meV_per_atom": 37, "magnetic_order": "none"}, "notes_on_the_results": {"notes": ["Within 1.5 eV of the Fermi level the density of states, per eV and atom and averaged over about 0.1 eV, is highest (0.54) at −0.90 eV. Within 1.5 eV of the Fermi level it is lowest (0.27) at +1.05 eV."]}, "run_times": {"this_property": ["Our DFT code, r²SCAN single point with density of states, 2 runs (20 atoms, 96 k-points, 720-point k-mesh for the density of states): 66 s to 2.9 min each on 16 vCPUs.", "Of these, the runs added for the analysis of the shells (methods run: r²SCAN) used 18 vCPU-minutes.", "Of these, the runs added for the analysis of the Fermi level (methods run: r²SCAN) used 47 vCPU-minutes.", "A calculation may also rest on runs that weren't added for it."]}}